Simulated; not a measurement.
{"formula": "Cd(OH)Cl", "space_group": "P6_3mc", "property": "phonon spectrum", "method": {"name": "harmonic phonons by finite displacements in r²SCAN+rVV10", "program": "The DFT code for the forces and phonopy 4.13 for the dynamical matrices, with our own scripts for the force constants, their interpolation and the sums", "known_error": "In our tests of r²SCAN on insulators without moments, the highest optical frequency at Γ, without any longitudinal shift, was typically 1.3% from the measured one (91 crystals) and the entropy at 298 K 1.2% (62), with nine in ten within about 6 and 4%, but one soft polar mode was 30% too low. Those tests had phonopy's usual interpolation, and not this one, which hasn't been tested against measurement. It's least sure for the softest sound waves, which it can make too stiff or too soft, and so for the displacements, above all in layers, chains or molecules."}, "notes": ["The force constants are from frozen waves at 4 distinct wavevectors, on a superlattice that is at least 7 Å across.", "The LO–TO splitting is from Born charges and ε∞ found by perturbation theory with r²SCAN.", "The sums over the modes are given whether or not the crystal survives to each temperature, and leave out anharmonicity and thermal expansion.", "An instability between the calculated wavevectors could be missed, as could a weak one to a uniform strain.", "The Debye temperature is that of a Debye spectrum with the same mean frequency, and can lie far from the usual one, which rests on the sound waves.", "The remaining notes are on the crystal's structure and ground state.", "The gap in r²SCAN+rVV10 is typically 20 to 30% too narrow, by our tests."], "caution": "Some of these results are doubtful; see the notes after them.", "structure": {"cell": {"a": 3.674, "c": 10.079}, "sites": [["Cd", "2b", "1/3", "2/3", 0], ["O", "2a", 0, 0, 0.0773], ["H", "2a", 0, 0, 0.1735], ["Cl", "2b", "1/3", "2/3", 0.3311]], "relaxed_in": "r²SCAN+rVV10", "starting_structure": "a measured one from the Crystallography Open Database"}, "values": {"has_imaginary_modes": false, "highest_frequency_cm-1": 3719, "optical_frequencies_at_gamma_cm-1": [40, 40, 85, 112, 112, 119, 119, 187, 234, 303, 303, 304, 304, 351, 362, 725, 725, 727, 727, 3705, 3719], "frequencies_at_zone_boundary_cm-1": {"A": [27, 27, 27, 27, 59, 59, 116, 116, 116, 116, 239, 239, 303, 303, 303, 303, 364, 364, 726, 726, 726, 726, 3719, 3719], "M": [42, 50, 73, 76, 127, 133, 146, 150, 163, 175, 196, 210, 327, 330, 335, 337, 379, 386, 730, 737, 775, 792, 3700, 3700], "L": [47, 47, 74, 74, 130, 130, 148, 148, 168, 168, 204, 204, 328, 328, 336, 336, 382, 382, 733, 733, 783, 783, 3700, 3700]}, "dispersion_cm-1": {"(ζ, 0, 0)": {"ζ = 0": [0, 0, 0, 40, 40, 85, 112, 112, 119, 153, 187, 234, 303, 304, 304, 350, 351, 362, 725, 727, 727, 766, 3705, 3719], "ζ = 1/8*": [24, 31, 48, 62, 67, 78, 116, 122, 132, 164, 185, 221, 307, 308, 326, 347, 352, 355, 726, 728, 741, 768, 3704, 3715], "ζ = 1/4*": [41, 54, 62, 63, 106, 114, 122, 128, 163, 176, 189, 199, 316, 317, 339, 341, 358, 364, 730, 730, 765, 772, 3702, 3707], "ζ = 3/8*": [47, 50, 69, 72, 126, 132, 133, 144, 166, 181, 190, 204, 324, 326, 335, 337, 374, 379, 731, 734, 775, 784, 3701, 3702], "ζ = 1/2": [42, 50, 73, 76, 127, 133, 146, 150, 163, 175, 196, 210, 327, 330, 335, 337, 379, 386, 730, 737, 775, 792, 3700, 3700]}, "(ζ, ζ, 0)": {"ζ = 0": [0, 0, 0, 40, 40, 85, 112, 112, 119, 153, 187, 234, 303, 304, 304, 350, 351, 362, 725, 727, 727, 766, 3705, 3719], "ζ = 1/6*": [41, 55, 73, 77, 110, 119, 133, 136, 169, 171, 190, 192, 322, 323, 338, 339, 362, 364, 733, 734, 768, 772, 3702, 3705], "ζ = 1/4*": [33, 36, 105, 105, 129, 138, 152, 155, 168, 174, 183, 194, 331, 335, 341, 342, 367, 372, 744, 745, 769, 775, 3700, 3701], "ζ = 1/3*": [24, 24, 126, 128, 128, 130, 166, 167, 167, 179, 180, 180, 331, 335, 354, 354, 362, 362, 758, 758, 763, 763, 3699, 3699], "ζ = 1/2": [42, 50, 73, 76, 127, 133, 146, 150, 163, 175, 196, 210, 327, 330, 335, 337, 379, 386, 730, 737, 775, 792, 3700, 3700]}, "(0, 0, ζ)": {"ζ = 0": [0, 0, 0, 40, 40, 85, 112, 112, 119, 119, 234, 243, 303, 303, 304, 304, 362, 366, 725, 725, 727, 727, 3719, 3719], "ζ = 1/8*": [7, 7, 16, 39, 39, 83, 113, 113, 118, 118, 235, 243, 303, 303, 304, 304, 362, 365, 725, 725, 727, 727, 3719, 3719], "ζ = 1/4*": [15, 15, 31, 36, 36, 78, 113, 113, 118, 118, 236, 242, 303, 303, 304, 304, 362, 365, 725, 725, 727, 727, 3719, 3719], "ζ = 3/8*": [21, 21, 33, 33, 46, 70, 114, 114, 117, 117, 237, 240, 303, 303, 303, 303, 363, 364, 726, 726, 727, 727, 3719, 3719], "ζ = 1/2": [27, 27, 27, 27, 59, 59, 116, 116, 116, 116, 239, 239, 303, 303, 303, 303, 364, 364, 726, 726, 726, 726, 3719, 3719]}}, "density_of_states": {"bin_width_cm-1": 200, "percent_of_modes": [48, 27, 0, 17, 0, 0, 0, 0, 0, 0, 0, 0, 0, 0, 0, 0, 0, 0, 8]}, "mean_frequency_cm-1": 582, "mean_frequency_by_element_cm-1": {"Cd": 109, "O": 407, "H": 1649, "Cl": 162}, "debye_temperature_of_the_mean_frequency_K": 1116, "widest_gap_cm-1": 2907, "branch_groups": [{"branches": 12, "range_cm-1": [0, 243], "kinetic_energy_percent": {"Cl": 48, "Cd": 46}}, {"branches": 6, "range_cm-1": [303, 386], "kinetic_energy_percent": {"O": 84}}, {"branches": 4, "range_cm-1": [725, 792], "kinetic_energy_percent": {"H": 92}}, {"branches": 2, "range_cm-1": [3699, 3719], "kinetic_energy_percent": {"H": 94}}], "zero_point_energy_meV_per_atom": 108.2, "vibrational_free_energy_meV_per_atom": {"50 K": 108, "100 K": 104, "200 K": 90, "298 K": 68, "600 K": -35, "1000 K": -222}, "vibrational_entropy_J_per_K_mol_atoms": {"50 K": 3.5, "100 K": 8.9, "200 K": 18.2, "298 K": 25.1, "600 K": 39.2, "1000 K": 50.5}, "isochoric_heat_capacity_J_per_K_mol_atoms": {"50 K": 5.4, "100 K": 10.6, "200 K": 15.9, "298 K": 18.6, "600 K": 21.5, "1000 K": 22.6}, "isochoric_specific_heat_at_298_K_J_per_g_K": 0.45, "mean_on_site_force_constant_N_per_m": {"Cd": 122, "O": 370, "H": 277, "Cl": 61}, "rms_displacement_along_one_axis_at_298_K_Å": {"Cd": 0.132, "O": 0.113, "H": 0.192, "Cl": 0.124}, "rms_displacement_along_one_axis_at_0_K_Å": {"Cd": 0.046, "O": 0.062, "H": 0.142, "Cl": 0.059}, "rms_displacement_by_axis_at_298_K_Å": {"Cd": {"c": 0.183, "perpendicular to c": 0.097}, "O": {"c": 0.11, "perpendicular to c": 0.114}, "H": {"c": 0.128, "perpendicular to c": 0.217}, "Cl": {"c": 0.12, "perpendicular to c": 0.126}}}, "measured": ["Measured: standard entropy 21 cal/(mol K) (298 K)."], "ground_state": {"method": "r²SCAN+rVV10", "program": "dft", "energy_above_hull_meV_per_atom": 0, "magnetic_order": "none"}, "notes_on_the_results": {"notes": ["For the interpolation, each force constant, apart from the dipoles' part, which is summed by Ewald's method, is shared among its pair's periodic images, with weights that fall as the seventh power of their distance, and the shares are then adjusted to meet Born and Huang's conditions of rotational invariance and zero stress. That leaves the modes at the superlattice's own wavevectors as they were calculated.", "The optical frequencies at Γ are without the shift of the longitudinal modes, which takes none above the highest.", "The zone's boundary is listed only where a wave doubles the cell. The softest mode there has 71% of its kinetic energy on Cd and 19% on Cl, and moves the atoms mostly perpendicular to c.", "The displacements are rough, since they rest on long waves that slide layers, chains or molecules past one another.", "The dispersion's lines are in the reciprocal axes of the conventional cell, and run from Γ up to the wave that doubles the primitive cell. A point with * is interpolated, which is least sure for the lowest branches, and can make a real mode imaginary, or an imaginary one real. At ζ = 0 the longitudinal modes have their shift for that direction. On a superlattice under 10 Å across, a low mode with * can be off by half or more, as one was in our test of HfVGe."]}, "run_times": {"this_property": ["r²SCAN+rVV10 single point (8 atoms, 256 k-points): 10 s on 4 vCPUs (AMD EPYC).", "r²SCAN+rVV10 single point, 28 runs: from 7 s (8 atoms, 256 k-points) to 18 s (16 atoms, 128 k-points) on 16 vCPUs (AMD EPYC), summing to 5.3 min.", "r²SCAN DFPT permittivity and Born charges with their ground state (8 atoms, 108 k-points, further k-points of its own for the field's response): 15 s on 4 vCPUs (AMD EPYC).", "phonopy, phonon spectrum and thermal properties from given force constants (8 atoms): 2 s on 4 vCPUs (AMD EPYC).", "phonopy, phonon spectrum and thermal properties from given force constants (8 atoms): 6 s on 1 vCPU (Intel Xeon).", "phonopy, phonon density of states from given force constants (8 atoms): 2 s on 1 vCPU (Intel Xeon).", "phonopy, phonon dispersion from given force constants (8 atoms): 1 s on 1 vCPU (Intel Xeon).", "Together these used 88 vCPU-minutes."]}}